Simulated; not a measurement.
{"material": "amorphous SiO₂/largely crystalline HfO₂ with an oxide layer of 50% In and 50% La, at 10.9×10¹⁴ cations/cm²", "family": "thinner and thicker dipole layers between amorphous silica and largely crystalline hafnia", "design": {"dopant": "In", "codopant": "La", "share": 50, "cations": 12}, "added_cations_1e14_per_cm2": {"In": 5.44, "La": 5.44}, "method": "Learned potentials made this structure. NEP89 quenched the two films, and PET-MAD relaxed them, and then, with every mass set to 25 u, melted the middle of the stack at 5000 K, held it at 3200 K for 4.5 ps, cooled it to 1400 K in 9 ps and then to 100 K, and relaxed it. r²SCAN at 500 eV (PAW, Γ point, dipole correction) then relaxed it for up to 12 steps, towards 0.12 eV/Å. Atoms tagged 0 stayed where the potentials put them, and those tagged 2 moved as one body. The undoped stacks' and crystalline oxides' values were calculated beforehand in the DFT code, with the same PAW files. A threshold shift is the vacuum step of a blank, which is the same stack with a layer of HfO₂, less this stack's. The blank's layer has as many cations as this one. What HSE06 adds to the blank is taken from a blank with eight. No cell was tested for whether bonds still join the silica to the hafnia.", "check_against_measurements": "At this dose the method failed its check. With La, Al and Y, mean shifts from the blank were 0.37 V off, where predicting no shift gives 0.29, though the three came out in the measured order. From the stack with no layer, which wasn't the check's zero, they were 0.20 V off. The measured values were interpolated or scaled from other doses, and the other elements and quantities are unchecked at this one. No measured shift was compared for In. Measured with La alone, in other stacks: −55 mV for each 10¹⁴/cm² (Suarez-Segovia et al., IEEE Electron Device Letters), and −0.35 V from a cap of unknown dose (Sato et al., VLSI Symposium 2008).", "limits": "There is no silicon channel, gate metal or fixed charge, and the layer was put at the interface by hand. The potentials have no explicit long-range electrostatics. PET-MAD's energies favour large dipoles more than r²SCAN's do, so it probably exaggerates differences between layers. The slab's free faces can set its gap. The melt's height is fixed by an assumed volume for each oxide, which the added thickness mostly repeats.", "note": "This is one small glass. Its step scatters from glass to glass by 0.6 to 1.2 V, depending on the layer, so only the mean of many is a prediction. A state's shares are as the DFT code divides it among the atoms, and another division would give other shares.", "zero_of_the_shifts": "The blank only adds HfO₂ to HfO₂, which should shift nothing, yet its vacuum step lies 0.41 ± 0.05 V from that of the stack with no layer, for an unknown cause. So the zero of these shifts is unsure by about that much, and those from the blank were mostly more negative than the measured ones.", "threshold_shift_of_all_cells_V": {"mean": -0.712, "standard_error": 0.066, "cells": 126, "mean_from_the_stack_with_no_layer": -0.309}, "r2SCAN": {"vacuum_step_hafnia_less_silica_eV": -1.298, "slab_gap_eV": 3.106, "highest_filled_state_shares": {"Si": 0.0, "O": 0.96, "Hf": 0.02, "In": 0.0, "La": 0.02}, "lowest_empty_state_shares": {"Si": 0.06, "O": 0.55, "Hf": 0.0, "In": 0.37, "La": 0.01}, "threshold_shift_V": -0.817, "largest_force_left_eV_per_angstrom": 0.043, "dopants": {"In": {"effective_coordination_number": 4.81, "oxygen_bond_angstrom": 2.134, "share_of_its_oxygens_on_Si": 0.54, "share_of_its_oxygens_on_Hf": 0.42}, "La": {"effective_coordination_number": 5.59, "oxygen_bond_angstrom": 2.441, "share_of_its_oxygens_on_Si": 0.38, "share_of_its_oxygens_on_Hf": 0.75}}, "Si_O_Si_bridges": 37, "oxygens_on_one_Si": 22, "O_O_bonds": 0}, "structure_from_the_learned_potentials": {"cell_angstrom": [10.5, 10.5, 31.0], "elements": "Si O Si O Si O Si Si O O O Si O Si O O O Si O O O O Si O Si O O O O Si O O O O O O Si Si Si Si Si O O O O O Si O O O O O O O O O Si O O O Si Si O O O Si O Si O O Si Si O O Hf Hf O O Hf O Hf O O O O Hf Hf O Hf O Hf O O Hf O O O O O Hf O Hf O O O O Hf O O O O Hf O O Hf O O Hf Hf O O Hf O Hf Hf O Hf O O O Hf O O O Hf O O O O O O Hf Hf O In In La La In O O O In O La O O O O In In O O O O O O O La O La O La O", "tags": "010100001111110111111101100110010010111010000111100000100001010011010010121221122121122112221112211121211111221211112211122212121221221222121222111111111111111111111111111111", "positions_angstrom": [[3.743, 9.258, 7.451], [1.964, 6.75, 9.925], [0.996, 9.025, 6.61], [5.348, 2.798, 11.328], [5.669, 6.847, 7.617], [3.729, 0.395, 7.665], [1.188, 6.043, 6.29], [9.689, 3.949, 6.059], [8.823, 6.745, 14.548], [2.408, 2.534, 13.456], [9.335, 1.448, 16.033], [8.726, 0.973, 9.486], [2.95, 6.482, 16.544], [0.4, 4.848, 11.683], [6.398, 7.084, 9.042], [8.438, 5.339, 17.245], [1.959, 5.102, 11.949], [8.45, 2.166, 14.873], [0.171, 4.572, 10.112], [8.824, 10.027, 10.118], [3.714, 7.023, 11.816], [10.281, 3.568, 12.426], [3.985, 4.706, 6.412], [8.992, 1.633, 13.371], [4.296, 10.212, 13.753], [5.349, 4.508, 5.486], [6.988, 3.467, 7.32], [8.964, 2.02, 10.772], [2.892, 2.224, 10.789], [10.188, 5.199, 8.725], [9.614, 4.097, 7.686], [0.766, 1.14, 11.931], [8.946, 6.193, 9.009], [3.477, 3.138, 6.65], [0.465, 6.147, 17.209], [4.702, 2.614, 8.732], [2.962, 5.881, 10.914], [10.187, 6.883, 13.784], [4.218, 3.077, 10.248], [4.295, 1.884, 7.347], [9.926, 2.024, 12.102], [2.595, 9.152, 6.302], [4.532, 5.652, 7.662], [8.241, 4.316, 5.354], [0.747, 9.041, 8.221], [3.818, 4.695, 10.219], [1.567, 5.848, 16.028], [7.875, 7.554, 11.182], [4.172, 0.748, 14.997], [8.18, 1.117, 6.315], [0.695, 7.567, 5.943], [9.844, 1.242, 8.325], [0.072, 10.287, 6.122], [0.232, 5.026, 5.473], [1.195, 8.948, 10.791], [2.716, 5.594, 5.887], [6.854, 4.629, 6.168], [5.634, 1.477, 6.535], [7.288, 1.22, 8.726], [7.203, 5.092, 10.69], [9.772, 1.103, 6.673], [6.346, 8.47, 17.08], [5.046, 8.304, 7.115], [3.22, 8.6, 8.844], [0.107, 8.407, 13.199], [7.607, 6.45, 9.97], [6.85, 6.189, 6.678], [1.736, 8.298, 9.384], [0.929, 5.877, 7.901], [10.278, 2.436, 5.875], [2.353, 1.579, 12.18], [7.044, 1.832, 7.23], [1.893, 0.942, 20.874], [3.031, 3.07, 23.634], [7.628, 9.579, 21.603], [1.782, 6.561, 25.22], [5.885, 4.816, 25.644], [1.039, 6.426, 14.578], [3.635, 10.133, 21.164], [0.636, 4.812, 25.646], [1.783, 3.064, 25.22], [3.542, 10.385, 19.162], [8.28, 3.063, 23.634], [7.246, 7.66, 21.17], [7.147, 1.203, 21.343], [9.694, 8.312, 24.116], [7.032, 3.064, 25.22], [6.597, 2.302, 18.165], [8.444, 2.759, 21.418], [0.638, 8.312, 25.64], [4.445, 8.316, 24.116], [5.559, 10.065, 23.83], [3.705, 6.895, 19.725], [2.463, 1.592, 18.743], [0.757, 10.474, 18.76], [0.637, 1.314, 25.643], [8.279, 6.567, 23.633], [9.923, 1.372, 21.934], [1.966, 8.787, 21.101], [7.327, 5.47, 15.489], [3.078, 4.817, 25.592], [9.733, 6.575, 21.191], [0.308, 6.56, 23.83], [1.314, 3.221, 19.198], [4.349, 8.306, 21.97], [8.967, 2.955, 19.487], [5.787, 7.505, 19.772], [9.624, 8.565, 21.997], [0.31, 3.064, 23.83], [3.029, 10.063, 23.632], [4.033, 4.848, 21.958], [9.695, 4.812, 24.117], [6.874, 1.879, 14.8], [3.86, 2.923, 19.78], [9.324, 7.148, 18.063], [5.853, 9.674, 20.334], [8.329, 1.317, 25.592], [1.781, 10.062, 25.217], [0.276, 9.971, 20.678], [4.407, 1.329, 22.018], [3.827, 2.331, 17.168], [9.695, 1.314, 24.116], [5.887, 1.314, 25.645], [7.031, 6.565, 25.219], [4.976, 3.177, 21.343], [3.079, 8.314, 25.59], [2.886, 6.852, 21.502], [3.079, 1.316, 25.585], [8.852, 5.821, 19.658], [8.326, 4.815, 25.588], [4.445, 4.815, 24.117], [9.636, 4.556, 21.998], [8.33, 8.315, 25.592], [8.279, 10.066, 23.635], [0.08, 10.416, 16.838], [5.558, 3.064, 23.831], [3.03, 6.564, 23.633], [5.888, 8.317, 25.643], [8.738, 10.098, 20.027], [0.306, 10.063, 23.83], [5.869, 4.546, 16.457], [4.447, 1.314, 24.114], [7.033, 10.064, 25.221], [5.558, 6.566, 23.829], [2.231, 8.454, 12.645], [7.391, 4.3, 18.859], [10.264, 3.583, 17.467], [1.371, 3.325, 21.482], [5.679, 1.508, 16.413], [1.652, 9.532, 16.22], [3.117, 0.143, 12.57], [3.702, 8.688, 14.046], [9.609, 8.655, 11.305], [10.107, 6.125, 12.295], [4.142, 4.763, 17.827], [1.299, 1.708, 16.965], [5.836, 5.586, 19.178], [9.472, 8.821, 17.008], [8.587, 3.793, 14.979], [2.614, 2.272, 15.438], [7.008, 0.557, 19.134], [6.771, 3.848, 20.976], [6.5, 7.58, 15.724], [5.745, 9.905, 13.169], [4.942, 8.182, 17.866], [10.407, 7.878, 19.627], [7.312, 7.863, 18.302], [1.18, 5.899, 21.185], [7.054, 3.639, 12.351], [6.546, 10.12, 17.125], [2.592, 8.407, 17.968], [1.736, 4.225, 16.02], [5.893, 7.598, 13.102], [6.401, 5.424, 13.678]]}, "structure_after_r2SCAN": {"cell_angstrom": [10.5, 10.5, 31.0], "elements": "Si O Si O Si O Si Si O O O Si O Si O O O Si O O O O Si O Si O O O O Si O O O O O O Si Si Si Si Si O O O O O Si O O O O O O O O O Si O O O Si Si O O O Si O Si O O Si Si O O Hf Hf O O Hf O Hf O O O O Hf Hf O Hf O Hf O O Hf O O O O O Hf O Hf O O O O Hf O O O O Hf O O Hf O O Hf Hf O O Hf O Hf Hf O Hf O O O Hf O O O Hf O O O O O O Hf Hf O In In La La In O O O In O La O O O O In In O O O O O O O La O La O La O", "tags": "010100001111110111111101100110010010111010000111100000100001010011010010121221122121122112221112211121211111221211112211122212121221221222121222111111111111111111111111111111", "positions_angstrom": [[3.743, 9.258, 7.451], [1.922, 6.738, 9.891], [0.996, 9.025, 6.61], [5.115, 2.747, 11.37], [5.669, 6.847, 7.617], [3.729, 0.395, 7.665], [1.188, 6.043, 6.29], [9.689, 3.949, 6.059], [8.941, 6.62, 14.544], [2.363, 2.518, 13.125], [9.235, 1.425, 15.878], [8.713, 0.961, 9.457], [3.045, 6.409, 16.187], [0.382, 4.78, 11.643], [6.398, 7.084, 9.042], [8.488, 5.23, 16.898], [1.933, 5.05, 11.904], [8.403, 2.072, 14.651], [0.166, 4.508, 10.075], [8.756, 10.013, 10.078], [3.649, 6.99, 11.776], [10.275, 3.494, 12.381], [3.985, 4.706, 6.412], [9.053, 1.456, 13.246], [4.308, 10.237, 13.433], [5.349, 4.508, 5.486], [6.988, 3.467, 7.32], [8.918, 2.034, 10.705], [2.749, 2.187, 10.501], [10.188, 5.199, 8.725], [9.614, 4.097, 7.686], [0.717, 1.055, 11.706], [8.946, 6.193, 9.009], [3.477, 3.138, 6.65], [0.536, 6.152, 16.83], [4.702, 2.614, 8.732], [2.908, 5.857, 10.872], [10.188, 6.871, 13.645], [4.109, 3.072, 10.187], [4.295, 1.884, 7.347], [9.925, 1.965, 11.993], [2.595, 9.152, 6.302], [4.532, 5.652, 7.662], [8.241, 4.316, 5.354], [0.747, 9.041, 8.221], [3.754, 4.69, 10.143], [1.647, 5.821, 15.68], [7.865, 7.482, 11.149], [4.188, 0.806, 14.644], [8.18, 1.117, 6.315], [0.695, 7.567, 5.943], [9.844, 1.242, 8.325], [0.072, 10.287, 6.122], [0.232, 5.026, 5.473], [1.172, 8.911, 10.79], [2.716, 5.594, 5.887], [6.854, 4.629, 6.168], [5.634, 1.477, 6.535], [7.288, 1.22, 8.726], [7.169, 4.994, 10.541], [9.772, 1.103, 6.673], [6.353, 8.406, 16.728], [5.046, 8.304, 7.115], [3.22, 8.6, 8.844], [-0.023, 8.417, 13.104], [7.593, 6.393, 9.937], [6.85, 6.189, 6.678], [1.734, 8.298, 9.384], [0.929, 5.877, 7.901], [10.278, 2.436, 5.875], [2.3, 1.505, 11.903], [7.044, 1.832, 7.23], [1.96, 0.825, 20.434], [3.108, 2.951, 23.171], [7.703, 9.492, 21.168], [1.859, 6.443, 24.757], [5.962, 4.698, 25.181], [1.174, 6.512, 14.255], [3.723, 10.027, 20.698], [0.713, 4.694, 25.183], [1.86, 2.946, 24.757], [3.612, 10.312, 18.7], [8.357, 2.945, 23.171], [7.346, 7.57, 20.724], [7.229, 1.095, 20.926], [9.771, 8.193, 23.653], [7.109, 2.946, 24.758], [6.542, 2.217, 17.858], [8.529, 2.648, 20.966], [0.715, 8.194, 25.177], [4.522, 8.198, 23.653], [5.636, 9.947, 23.367], [3.693, 6.724, 19.261], [2.478, 1.494, 18.332], [0.847, 10.333, 18.321], [0.715, 1.196, 25.18], [8.356, 6.449, 23.17], [9.994, 1.244, 21.478], [2.057, 8.673, 20.616], [7.31, 5.402, 15.205], [3.156, 4.699, 25.129], [9.753, 6.468, 20.76], [0.385, 6.442, 23.367], [1.337, 3.125, 18.779], [4.444, 8.154, 21.472], [8.994, 2.829, 19.028], [5.801, 7.417, 19.413], [9.707, 8.475, 21.556], [0.387, 2.946, 23.367], [3.106, 9.945, 23.169], [4.091, 4.734, 21.507], [9.772, 4.694, 23.654], [6.838, 1.779, 14.492], [3.842, 2.833, 19.419], [9.342, 7.081, 17.659], [5.902, 9.593, 19.926], [8.406, 1.199, 25.129], [1.858, 9.944, 24.754], [0.343, 9.859, 20.251], [4.489, 1.202, 21.567], [3.8, 2.321, 16.828], [9.772, 1.196, 23.653], [5.964, 1.196, 25.182], [7.108, 6.447, 24.756], [5.048, 3.055, 20.92], [3.157, 8.196, 25.128], [2.913, 6.736, 21.048], [3.156, 1.198, 25.122], [8.887, 5.718, 19.242], [8.403, 4.697, 25.126], [4.522, 4.697, 23.654], [9.704, 4.436, 21.543], [8.407, 8.196, 25.129], [8.356, 9.947, 23.172], [0.07, 10.333, 16.444], [5.636, 2.946, 23.368], [3.107, 6.446, 23.17], [5.965, 8.199, 25.18], [8.812, 9.999, 19.579], [0.383, 9.945, 23.367], [5.906, 4.438, 16.207], [4.524, 1.196, 23.651], [7.11, 9.946, 24.758], [5.636, 6.448, 23.366], [2.143, 8.377, 12.699], [7.4, 4.197, 18.458], [10.287, 3.523, 17.088], [1.481, 3.237, 21.052], [5.638, 1.48, 16.111], [1.573, 9.381, 15.756], [3.092, 0.103, 12.296], [3.753, 8.74, 13.877], [9.577, 8.637, 11.206], [10.076, 6.08, 12.188], [4.129, 4.712, 17.562], [1.309, 1.61, 16.549], [5.877, 5.498, 18.866], [9.426, 8.785, 16.652], [8.512, 3.699, 14.651], [2.624, 2.28, 15.08], [7.087, 0.458, 18.719], [6.842, 3.721, 20.574], [6.497, 7.514, 15.369], [5.733, 9.908, 12.81], [4.962, 8.088, 17.517], [10.443, 7.783, 19.207], [7.327, 7.769, 17.918], [1.224, 5.788, 20.727], [6.979, 3.498, 12.186], [6.53, 10.051, 16.744], [2.595, 8.34, 17.578], [1.741, 4.204, 15.618], [5.842, 7.594, 12.867], [6.433, 5.389, 13.404]]}, "run_times": ["melt and quench of 2 cells with the learned potential PET-MAD, 64 runs (174 atoms): 2,218 to 4,965 s each on 4 vCPUs (AMD EPYC, Intel Xeon).", "r²SCAN relaxation, 128 runs (174 atoms): 149 to 1,180 s each on 16 vCPUs (AMD EPYC, Intel Xeon).", "HSE06 single point, 4 runs (174 atoms): 470 to 795 s each on 16 vCPUs (AMD EPYC, Intel Xeon)."]}